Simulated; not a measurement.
{"formula": "C30H28Co2N6O10", "space_group": "P-1", "property": "Bader charges", "method": {"name": "r²SCAN+rVV10, with Bader's analysis of the density", "program": "our DFT code", "known_error": "In our tests on over 100 crystals, our DFT code's and VASP's mean charges of an element differed by 0.01 e in the median, and by about 0.3 e at most, in perchlorates, where our DFT code's match a calculation with all the electrons."}, "notes": ["Sites are numbered by element in the order of the structure's list, and are given only where an element's atoms differ by 0.05 e or more.", "A Bader charge is not an oxidation state: in a salt it's usually smaller, and in an alloy it also counts how the atoms share the space.", "Our own script averages the atoms' charges, and gives any maximum of the density on a bond between two like atoms of a non-metal or metalloid to those atoms.", "The remaining notes are on the crystal's structure and ground state.", "Without a U, the gap in r²SCAN+rVV10 of a compound with moments on an open d shell can be several times too narrow.", "r²SCAN+rVV10 can choose the wrong magnetic order, or give one to a crystal that really has none."], "caution": "Some of these results are doubtful; see the notes after them.", "structure": {"cell": {"a": 6.49, "b": 10.105, "c": 12.09, "alpha": 108.7, "beta": 102.52, "gamma": 100.74}, "sites": [["N", "2i", 0.1379, 0.4656, 0.3458], ["N", "2i", 0.1712, 0.745, 0.0346], ["N", "2i", 0.3257, 0.6424, 0.5219], ["H", "2i", -0.0223, 0.168, 0.7819], ["H", "2i", 0.0794, 0.6762, 0.0634], ["H", "2i", 0.0969, 0.295, 0.4139], ["H", "2i", 0.1292, 0.8406, 0.0572], ["H", "2i", 0.2453, 0.6835, 0.3565], ["H", "2i", 0.2008, 0.9746, 0.5946], ["H", "2i", 0.2314, 0.2049, 0.1317], ["H", "2i", 0.2431, 0.1517, 0.4951], ["H", "2i", 0.3355, 0.5184, 0.6365], ["H", "2i", 0.3547, 0.8155, 0.6806], ["H", "2i", 0.3982, 0.3537, 0.147], ["H", "2i", 0.3628, 0.5559, 0.0957], ["H", "2i", 0.3951, 0.2182, 0.3377], ["H", "2i", 0.482, 0.986, 0.0912], ["Co", "2i", 0.032, 0.6428, 0.8368], ["C", "2i", 0.0762, 0.9422, 0.8348], ["C", "2i", 0.1527, 0.1857, 0.8175], ["C", "2i", 0.1667, 0.4089, 0.4351], ["C", "2i", 0.2081, 0.4411, 0.8347], ["C", "2i", 0.2358, 0.607, 0.4011], ["C", "2i", 0.2317, 0.077, 0.8433], ["C", "2i", 0.2838, 0.5174, 0.5452], ["C", "2i", 0.2985, 0.3183, 0.8405], ["C", "2i", 0.3315, 0.9848, 0.5525], ["C", "2i", 0.3552, 0.0845, 0.4962], ["C", "2i", 0.3967, 0.7695, 0.09], ["C", "2i", 0.446, 0.7879, 0.6143], ["C", "2i", 0.4567, 0.0987, 0.888], ["C", "2i", 0.4762, 0.8992, 0.5571], ["C", "2i", 0.4759, 0.6598, 0.1153], ["O", "2i", 0.0169, 0.4361, 0.8465], ["O", "2i", 0.1108, 0.0524, 0.1547], ["O", "2i", 0.1502, 0.8318, 0.8209], ["O", "2i", 0.2441, 0.2976, 0.119], ["O", "2i", 0.3161, 0.5521, 0.8241]], "relaxed_in": "r²SCAN+rVV10", "starting_structure": "a measured one from the Crystallography Open Database"}, "values": {"mean_charges_e": null}, "ground_state": {"method": "r²SCAN+rVV10", "program": "our DFT code", "energy_above_hull_meV_per_atom": 167, "magnetic_order": "antiferromagnetic", "kind_of_order_is_decided_in_this_method": false}, "notes_on_the_results": {"notes": ["A run for this analysis departs from the ground state's: a moment differs by 1.60 μB. So one of the two isn't converged, or they are in different states. For that reason its figures, which follow, don't count as the crystal's values.", "Bader charges, in e, as each element's mean: N −1.28, H +0.22, Co +1.24, C +0.38 and O −1.25.", "Where an element's atoms differ, their charges by site are: N1 −1.30, N2 −1.21, N3 −1.33, H1 +0.07, H2 +0.47, H3 +0.07, H4 +0.46, H5 +0.14, H6 +0.05, H7 +0.63, H8 +0.04, H9 +0.15, H10 +0.10, H11 +0.63, H12 +0.09, H13 +0.09, H14 +0.09, C1 +1.70, C2 −0.02, C3 +0.44, C4 +1.65, C5 +1.06, C6 −0.02, C7 +0.37, C8 −0.02, C9 −0.04, C10 −0.04, C11 +0.39, C12 +0.32, C13 −0.01, C14 −0.01 and C15 −0.01.", "The atoms' regions have mean volumes, in Å³, of: N 12.0, H 5.2, Co 10.4, C 9.7 and O 16.1. They leave out 2% of the cell, where the density is under 0.001 electrons per bohr³.", "The remaining notes are on the crystal's structure and ground state.", "The magnetic order is undecided, since the lowest states are too close to rank with confidence."]}, "run_times": {"this_property": ["Our DFT code, r²SCAN+rVV10 single point with Bader charges (76 atoms, 72 k-points, spin-polarised): 13 min on 32 vCPUs (Intel Xeon)."]}}